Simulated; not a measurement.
{"formula": "Sr2Au2Al", "space_group": "Fdd2", "property": "plasma frequency and Fermi velocity", "method": {"name": "r²SCAN", "program": "The DFT code and BoltzTraP2 26.3.1", "known_error": "In our tests on 28 metals, its plasma frequencies missed the measured ones by 13% in the median and were mostly too high, most of all in the magnets Fe and FeSn, at 1.7 and 2.6 times the measured."}, "notes": ["BoltzTraP2 interpolated the bands from 965 irreducible k-points. The sums over the Fermi surface are at 300 K, without spin–orbit coupling. The plasma frequency is Drude's, unscreened. All electrons are taken to have one mean free path λ, which isn't calculated. Correlations that make electrons heavier are left out."], "structure": {"cell": {"a": 11.148, "b": 15.75, "c": 6.097}, "sites": [["Sr", "16b", 0.0834, 0.2024, 0], ["Au", "16b", 0.0909, 0.1295, 0.4935], ["Al", "8a", 0, 0, 0.2793]], "relaxed_in": "r²SCAN", "starting_structure": "a calculated one, made by putting other elements into a structure from the Materials Project or the Crystallography Open Database and relaxing it with the learned potential PET-OMat"}, "values": {"plasma_frequency_eV": 3.3, "rms_fermi_velocity_1e5_m_per_s": 4.04, "resistivity_times_mean_free_path_1e-16_ohm_m2": 20.1, "lowest_plasma_frequency_eV": 2.18, "highest_plasma_frequency_eV": 4.34, "resistivity_times_mean_free_path_along_best_axis_1e-16_ohm_m2": 11.9, "resistivity_times_mean_free_path_along_worst_axis_1e-16_ohm_m2": 42.8}, "ground_state": {"method": "r²SCAN", "program": "dft", "energy_above_hull_meV_per_atom": 37, "magnetic_order": "none"}, "notes_on_the_results": {"notes": ["The plasma frequency is 4.34 eV along b, 3.00 along a and 2.18 along c, with a root mean square of 3.30. On their own k-mesh, these sums have 0.68 states per eV and atom at the Fermi level.", "The resistivity times λ is 11.9 × 10⁻¹⁶ Ω m² along b, 23.9 along a and 42.8 along c, with a harmonic mean of 20.1."]}, "run_times": {"this_property": ["r²SCAN single point with band energies, 7 runs (10 atoms, 192 k-points): from 13 s (bands at 70 k-points) to 40 s (bands at 320 k-points) on 16 vCPUs (AMD EPYC), summing to 3.6 min.", "BoltzTraP2, band interpolation and Boltzmann transport, 4 runs (10 atoms, 5 bands): from 3 s (70 irreducible k-points) to 7 s (965 irreducible k-points) on 4 vCPUs (AMD EPYC), summing to 16 s.", "Together these used 59 vCPU-minutes."]}}